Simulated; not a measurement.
{"formula": "AlZr4N2S", "space_group": "P-6m2", "property": "Bader charges", "method": {"name": "r²SCAN, with Bader's analysis of the density", "program": "our DFT code", "known_error": "In our tests on over 100 crystals, our DFT code's and VASP's mean charges of an element differed by 0.01 e in the median, and by about 0.3 e at most, in perchlorates, where our DFT code's match a calculation with all the electrons."}, "notes": ["Sites are numbered by element in the order of the structure's list, and are given only where an element's atoms differ by 0.05 e or more.", "A Bader charge is not an oxidation state: in a salt it's usually smaller, and in an alloy it also counts how the atoms share the space.", "Our own script averages the atoms' charges, and gives any maximum of the density on a bond between two like atoms of a non-metal or metalloid to those atoms.", "Electrons between the atoms, as in an electride, count as an atom's unless the density has a maximum there."], "structure": {"cell": {"a": 3.313, "c": 13.204}, "sites": [["Al", "1a", 0, 0, 0], ["Zr", "2g", 0, 0, 0.3615], ["Zr", "2h", "1/3", "2/3", 0.1741], ["N", "2i", "2/3", "1/3", 0.266], ["S", "1d", "1/3", "2/3", 0.5]], "relaxed_in": "r²SCAN", "starting_structure": "a calculated one from the Open Quantum Materials Database"}, "values": {"mean_charges_e": {"Al": -0.98, "Zr": 1.6, "N": -1.98, "S": -1.47}, "charges_of_unlike_sites_e": {"Zr1": 1.72, "Zr2": 1.48}, "mean_basin_volumes_Å3": {"Al": 24.8, "Zr": 13.8, "N": 12.6, "S": 20.3}}, "ground_state": {"method": "r²SCAN", "program": "our DFT code", "energy_above_hull_meV_per_atom": 81, "magnetic_order": "none"}, "run_times": {"this_property": ["Our DFT code, r²SCAN single point with Bader charges (8 atoms, 900 k-points): 19 s on 4 vCPUs (AMD EPYC)."]}}